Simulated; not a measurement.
{"formula": "Re2O7", "space_group": "P2_12_12_1", "property": "relaxed structure and formation energy", "method": {"name": "r²SCAN+rVV10", "program": "our DFT code", "known_error": "On layered crystals in our tests, it missed measured formation enthalpies by 0.08 eV per atom and volumes by 1.9% on average. Its competing phases and elements may have used any of our builds. Put on one zero, their energies agreed within 0.13 meV per atom in nine of ten, but about one magnetic run in fifty ended in another state."}, "notes": ["A learned potential took the relaxation's first steps, and DFT finished it. No distortion of lower symmetry was looked for, except any that an order of spins or orbitals brings, so the crystal may be unstable against one.", "The values with spin–orbit coupling rest on a further run, with no atom moved. All the others leave it out. In our tests on six compounds, our DFT code and VASP differed by 0.01 eV per atom on average in the coupling's effect on the formation energy.", "The hull is built from a list of measured and predicted phases of these elements, in the same method. Most of those were relaxed by a learned potential and then loosely by DFT, which in a few left the potential's cell as it was.", "In our tests the cohesive energies of 22 transition metals missed by 0.4 eV per atom on average, and a compound carries its elements' errors in proportion.", "A label such as Re1 counts that element's sites, in the structure's order.", "The formation energy is relative to hcp Re and O₂ molecules.", "The gap in r²SCAN+rVV10 is typically 20 to 30% too narrow, by our tests.", "With spin–orbit coupling a gap in r²SCAN+rVV10 is usually too narrow, so it needn't be nearer the real one than the gap without."], "caution": "Some of these results are doubtful; see the notes after them.", "structure": {"cell": {"a": 5.391, "b": 12.309, "c": 15.021}, "sites": [["Re", "4a", 0.0758, 0.2341, 0.1339], ["Re", "4a", 0.0767, 0.4805, 0.8735], ["Re", "4a", 0.1671, 0.0282, 0.8564], ["Re", "4a", 0.1775, 0.7771, 0.1353], ["O", "4a", 0.018, 0.2563, 0.272], ["O", "4a", 0.0229, 0.5072, 0.738], ["O", "4a", 0.0259, 0.2133, 0.0242], ["O", "4a", 0.0173, 0.4479, 0.9809], ["O", "4a", 0.0471, 0.7296, 0.0404], ["O", "4a", 0.0315, 0.9854, 0.9518], ["O", "4a", 0.0597, 0.294, 0.6551], ["O", "4a", 0.0715, 0.0451, 0.3401], ["O", "4a", 0.2295, 0.0844, 0.6266], ["O", "4a", 0.2349, 0.8341, 0.3611], ["O", "4a", 0.2364, 0.409, 0.3825], ["O", "4a", 0.2124, 0.6214, 0.3415], ["O", "4a", 0.214, 0.8702, 0.6602], ["O", "4a", 0.2612, 0.3457, 0.1339]], "relaxed_in": "r²SCAN+rVV10", "before_relaxation": {"source": "a measured one from the Crystallography Open Database", "space_group": "P2_12_12_1", "cell": {"a": 5.448, "b": 12.508, "c": 15.196}, "sites": [["Re", "4a", 0.0629, 0.2326, 0.1363], ["Re", "4a", 0.0656, 0.4749, 0.8697], ["Re", "4a", 0.1745, 0.0262, 0.8573], ["Re", "4a", 0.192, 0.7803, 0.1365], ["O", "4a", 0.011, 0.2522, 0.2725], ["O", "4a", 0.013, 0.5006, 0.7349], ["O", "4a", 0.017, 0.2157, 0.0273], ["O", "4a", 0.019, 0.4482, 0.9747], ["O", "4a", 0.033, 0.7372, 0.0437], ["O", "4a", 0.037, 0.9853, 0.9504], ["O", "4a", 0.042, 0.2904, 0.65], ["O", "4a", 0.079, 0.052, 0.3421], ["O", "4a", 0.217, 0.0837, 0.6313], ["O", "4a", 0.231, 0.8386, 0.3622], ["O", "4a", 0.234, 0.4191, 0.3822], ["O", "4a", 0.238, 0.6261, 0.3375], ["O", "4a", 0.245, 0.8753, 0.6628], ["O", "4a", 0.25, 0.3394, 0.1359]]}}, "values": {"formation_energy_eV_per_atom": -1.647, "energy_above_hull_meV_per_atom": 0, "cohesive_energy_eV_per_atom": 5.64, "band_gap_eV": 3.16, "gap_is_direct": false, "least_direct_gap_eV": 3.18, "density_g_per_cm3": 6.46, "volume_Å3_per_atom": 13.84, "magnetic_order": "none", "formation_energy_with_spin_orbit_eV_per_atom": -1.629, "band_gap_with_spin_orbit_eV": 3.06, "least_direct_gap_with_spin_orbit_eV": 3.06, "dimensions_of_bonding": 2, "is_polar": false, "nearest_neighbours_Å": {"Re–O": 1.69}, "neighbours": {"Re1 and Re2": "6 O (3 at 1.69 to 1.76 and 3 at 2.08 to 2.13 Å) [ReO₆ octahedron, uneven bonds, angles 76 to 103°]", "Re3 and Re4": "4 O at 1.69 to 1.78 Å [ReO₄ tetrahedron, angles 105 to 113°]", "O1, O2, O9, O10, O12 and O13": "2 Re (1 at 1.76 to 1.78 and 1 at 2.08 to 2.13 Å) (144 to 153° apart)", "O3, O4, O5, O6, O7, O8, O11 and O14": "1 Re at 1.69 to 1.70 Å"}, "shortest_distances_of_other_pairs_Å": {"Re–Re": 3.67}, "lowest_mixture_of_other_formulas": [{"formula": "ReO3", "space_group": "Im-3", "share_of_atoms": 0.889, "formation_energy_eV_per_atom": -1.776, "structure_is_from": "the Materials Project"}, {"formula": "O2", "space_group": "C2/m", "share_of_atoms": 0.111, "formation_energy_eV_per_atom": -0.068, "structure_is_from": "the Materials Project"}], "energy_above_that_mixture_meV_per_atom": -61}, "measured": ["Measured at an unlisted temperature: a = 5.448 Å, b = 12.508 Å and c = 15.196 Å (Krebs et al., Inorganic Chemistry 8, 436, 1969; COD 4343785). The relaxed volume is 3.7% smaller. In the measured cell, the relaxed fractional coordinates put every atom within 0.19 Å of its measured place.", "The measured enthalpy of formation is −1.428 eV per atom, taken here to be of the form with space group P2_12_12_1 (quoted by Yoshitake, Materials, 2025).", "The measured melting point is 570 K (quoted by Sossi and Fegley, arXiv:1902.05005, 2019).", "The measured heat capacity is 18.46 J/(K·mol of atoms), at 298 K (quoted by the CRC Handbook of Chemistry and Physics, 2000).", "The measured standard entropy is 23.01 J/(K·mol of atoms), at 298 K (quoted by the CRC Handbook of Chemistry and Physics, 2000).", "A measured enthalpy of formation is usually for about 298 K, and from the elements in their standard states. It includes zero-point motion and the heat that the compound and its elements take up from 0 K, which a calculated formation energy leaves out.", "Measured: cohesive energy 5.2299 eV per atom (rhombic, 0 K).", "Measured: density 6.1 g/cm³ (298 K).", "Measured: density 6.103 g/cm³ (298 K).", "Measured: formation enthalpy -298.4 kcal/mol (298 K).", "Measured: formation enthalpy -1245 kJ/mol, or -1.434 eV/atom (298 K).", "Measured: formation enthalpy -1240.1 kJ/mol (298 K).", "Measured: volume 14.38 Å³/atom (diffraction)."], "notes_on_the_results": {"notes": ["Through their 6 O, Re1 and Re2 each share corners with 4 Re (Re–O–Re 144 to 153°). Through their 4 O, Re3 and Re4 each share corners with 2 Re (Re–O–Re 144 to 153°).", "The strongest bonds, judged by their lengths, form layers, and the shortest contact between those is O–O at 2.83 Å.", "Another structure of this formula, one built by analogy with a form of Tc₂O₇, in space group Pbca, lies 21 meV per atom above the crystal.", "The relaxed crystal is itself among the listed phases, one from the Materials Project, and the Materials Project or the COD lists a sample in its space group.", "No moments survive from a start with parallel spins.", "The band gap is indirect, from Γ to the zone-boundary point k = (0, 0.5, 0). At their nearest, the two edges' k-points lie 0.26 Å⁻¹ apart. The least direct gap lies at the zone-boundary point k = (0, 0.5, 0). Here k is in the reciprocal axes of the conventional cell.", "Its band edges weren't searched for again with spin–orbit coupling, so its gap with that may be too wide."]}, "run_times": {"relaxation_and_ground_state": ["The learned potential PET-MAD, first guess at the structure, which DFT may not use (72 atoms): 17 s on 4 vCPUs (Intel Xeon).", "Our DFT code, r²SCAN+rVV10 single point, 2 runs (72 atoms): 18 s (6 k-points) and 2.0 min (12 k-points, spin-polarised) on 16 vCPUs.", "Our DFT code, r²SCAN+rVV10 relaxation, 2 runs (72 atoms): 47 s (40 k-points, 2 steps) and 1.8 min (12 k-points, 11 steps) on 16 vCPUs.", "Our DFT code, r²SCAN+rVV10 single point with band energies, 3 runs (72 atoms, 12 k-points): from 31 s (bands at 16 k-points) to 1.8 min (bands at 39 k-points) on 16 vCPUs (AMD EPYC), summing to 2.9 min.", "Our DFT code, r²SCAN+rVV10+SOC single point with band energies (72 atoms, 6 k-points, bands at 9 k-points): 98 s on 16 vCPUs (AMD EPYC).", "Together these used 2.5 vCPU-hours."]}}